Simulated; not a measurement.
{"title": "Selective deposition: binding and first reactions of Mo(C₆H₆)₂ [bis(benzene)molybdenum] on Cu₂O(100) with 5.6 bridging OH per nm² (a model of copper's native oxide)", "notation": "A star marks what is bound to the surface. ·H marks a molecule or ligand that has taken up a hydrogen. C₆H₆ is benzene.", "series": [{"series": "Selective deposition: Mo(C₆H₆)₂ [bis(benzene)molybdenum] on each surface", "what_changes": "the surface"}, {"series": "Selective deposition: each precursor on Cu₂O(100) with 5.6 bridging OH per nm² (a model of copper's native oxide)", "what_changes": "the precursor"}], "method": {"slab": "The slab was cut from the bulk crystal, with 4 planes of Cu, and an H on each outer O of both sides, so that every Cu is Cu(I) with two bonds. The whole slab was relaxed, and its lower half then held. Three anneals of 1.5 ps from 550 K in r²SCAN+rVV10 found no lower form. For this record DFT relaxed all but the 56 held atoms of the slab's 120 (Cu₆₄H₁₆O₄₀), in a periodic cell of 11.96 by 11.96 Å at 90° (1.43 nm²) that is 30 Å high.", "dft": "Plane-wave PAW DFT, with a cutoff of 540 eV (around which the plane waves fade out), the Γ point alone, Gaussian smearing of 0.01 eV and a dipole correction. Each gas is one molecule in a box, at the same cutoff. Structures were converged on r²SCAN+rVV10's own forces, to 0.03 eV/Å unless a doubt says otherwise, by our optimiser, in which a learned potential only chooses the next point. Each energy is then a single point with a search for lower electronic states, magnetic ones included. The values in HSE06-D3(BJ), optB88-vdW and rev-vdW-DF2 are such single points on r²SCAN+rVV10's structures, and not those methods' own minima or saddles. ωB97M-V was run only where r²SCAN+rVV10 gives the slab a gap of over 1.2 eV in all the states concerned.", "search_for_poses": "Poses of the whole molecule were proposed by the learned potential PET-MAD-S 1.6.0 and another learned potential, from 240 starts and by brief heating. DFT relaxed 7 of the lowest. The bound state is the lowest that stayed whole, of those and of the reactions' own starts, and a lower one may exist.", "search_for_reactions": "The sorts of reaction were chosen by rule, from the molecule's groups and the face's sites. Each was searched with the potential PET-MAD (PET-MAD-S 1.6, learned from r²SCAN without spin), with D3(BJ) added, from many docked starts at a few sites of each kind and from the lowest poses, by climbing from half-made bonds and by driving them. A second search with a learned potential proposed further paths. DFT followed the likeliest paths of the likeliest sorts, going by their tops and by how firmly their products are held. A product is its own path's, where one was joined, and a lower one may lie at another site. A saddle has a negative curvature in DFT, and was followed down on both sides unless its outcome says otherwise. No barrier was searched for between the gas, the bound state and a path's own start. A lower path, or another reaction altogether, may exist.", "warnings": "The optimiser's points go through the program's interface for dynamics, which can warn of a trajectory's energy whenever the search jumps to an unrelated structure. A real change of electronic state at a given structure shows against its single point, and is then listed as a doubt.", "states": "All of these are r²SCAN+rVV10's, unless a key names another method. An atom's number is its place in the cell, and a bonded neighbour is any atom within about 1.3 times the sum of the covalent radii, which at a saddle can be a mere contact. Energies count from the surface before the step, with any arriving gas far away. An imaginary wavenumber is from DFT's curvature along a direction that the optimiser's model gave, so its size is a lower limit. A slab's gap and edges are those of the whole thin slab at its k-points, surface states and underside included, so they aren't the material's own. Where a molecule has no bound empty level, its LUMO is a state of its box. The dipole is the whole cell's, and is positive where its positive end is on top. Lists of vibrations hold the other atoms still, and so can give a smaller imaginary one. Positions are those of the molecule and the atoms that hold it, with the vacuum along +z."}, "known_errors": ["This method's transition states missed our check against measurements: r²SCAN+rVV10 put 18 of 19, mostly of small molecules on silicon and metals, lower against the gas than experiments do, and was off by 0.38 eV on average (76% of their mean size, or 3.7 decades in a rate at 250 °C), and rev-vdW-DF2 by 0.30 eV (59%). A second check judged r²SCAN+rVV10's mean errors by pass marks that we fixed beforehand. Its measurements are mostly of small molecules, and its desorptions mostly of weakly bound ones, near 200 K. The 55 free-energy barriers to desorption from metals were 22% off, mostly too high, which passes, but is no better than guessing one value for all (rev-vdW-DF2 was 30% off, mostly too low, and misses). Without Au and Ag r²SCAN+rVV10's error is 32%, which would miss. The 31 on bare oxides and graphite were 18% off, which passes (rev-vdW-DF2 was 29% off, and misses). The 20 prefactors of desorption were 1.5 decades off, mostly too high, which only just passes, but is no better than guessing one value for all. The 16 free-energy barriers to a first reaction on metals were 26% off, mostly too low, which misses (rev-vdW-DF2 was 26% off, mostly too low, and misses). The 14 free-energy barriers to a layer's decomposition on metals were 51% off, mostly too high, which misses, and is no better than guessing one value for all (rev-vdW-DF2 was 50% off, and misses). The worst was four times too high, in a perfect layer that left its fragments no free site, and 3 more layers gave no value. The 10 chances that a precursor reacts at a collision were 4.2 decades off, too high in 8, which misses, and is no better than guessing one value for all (rev-vdW-DF2 was 4.0 decades off, too high in 8, and misses). About half of those references are our estimates from the dose that saturates a face, whereas the calculation is for its best site. The 12 chances that H₂ or CH₄ reacts at a collision with a metal were 1.6 decades off, too high in 12, which passes (rev-vdW-DF2 was 1.0 decades off, too high in 10, and passes). The 43 full layers' densities were 27% off, which misses. On metals the outcome was right for 42 of 43 molecules that react on heating, and 18 of 27 that leave whole, which misses. Another 5 of its slowest cases hadn't ended. No rate was checked for a precursor of Mo, Ru or Hf, on a native oxide, or for any precursor on a layer.", "In r²SCAN+rVV10, 39 bound states moved by 0.02 eV on average (1% of the binding), and by 0.2 eV at most. The tops of 34 fastest reactions moved by 0.11 eV (11% of the barrier): four were lower by 0.1 to 0.5 eV, and three were higher, the worst by 0.8 and 1.2 eV. Once a slower reaction's top fell by 0.5 eV, which made it the fastest. Both searches share their potentials and their rules for sites, so they can miss the same path.", "Outside the rates, energies are electronic ones, extrapolated to no smearing, with no zero-point, thermal or entropy terms and no spin–orbit coupling. They hold for this slab and coverage, and the slab's size wasn't varied for this case.", "The face is one ideal slab, without steps, defects or impurities other than any that its description names, and it carries one such molecule in each cell.", "These are calculated steps on ideal slabs, and no forecast of whether or where a film grows, even where the methods agree. A rule that we built on such steps called 22 of 50 published cases of selective deposition rightly (44%), where always saying “no selectivity” gets 25."], "doubts": ["A real native oxide is disordered, can have Cu(II) at its top, and has the metal beneath it. This slab has none of those, and no Cu that lacks a bond.", "Some of these results are doubtful; see the notes after them."], "binding": {"value": {"quantity": "adsorption energy, which is negative where it binds. With its sign turned it's the barrier to desorption, if none lies in the way of adsorption", "eV": {"r²SCAN+rVV10": -0.98, "HSE06-D3(BJ)": -1.05, "optB88-vdW": -0.94, "rev-vdW-DF2": -0.72}, "agreement": "The slab's 4 methods with dispersion agree on the sign, and span 0.33 eV, or 34% of r²SCAN+rVV10's value."}, "relaxed_poses_above_the_lowest_in_r²SCAN+rVV10_eV": "0.00, 0.00, 0.07, 0.07, 0.29 (it reacted), 1.13, 1.58. These are the relaxations' own energies, before any search for a lower magnetic state.", "held_by": "no bond or hydrogen bond, going by distances", "shortest_distances_Å": {"its H to the face's Cu": 2.48}, "states": {"the surface alone": {"bonded_neighbours_Å": {"Cu86": "O75 1.84, O102 1.85", "Cu95": "O78 1.84, O103 1.85"}, "bader_charges_e": {"Cu86": 0.59, "Cu95": 0.59}, "gap_eV": {"r²SCAN+rVV10": 1.15, "HSE06-D3(BJ)": 2.39}, "band_edges_from_the_vacuum_eV": {"r²SCAN+rVV10": {"highest_filled": -4.16, "lowest_empty": -3.0}, "HSE06-D3(BJ)": {"highest_filled": -4.9, "lowest_empty": -2.51}}, "dipole_e_Å": 0.01}, "the free molecule": {"bonded_neighbours_Å": {"Mo121": "12 C at 2.28 to 2.28", "H133": "C127 1.08", "H141": "C135 1.08"}, "bader_charges_e": {"Mo121": 1.01, "H133": 0.03, "H141": 0.03}, "homo_lumo_gap_eV": {"r²SCAN+rVV10": 1.88, "HSE06-D3(BJ)": 2.77}}, "the bound molecule": {"bonded_neighbours_Å": {"Cu86": "O75 1.84, O102 1.84, Cu62 2.78, Cu67 2.82", "Cu95": "O78 1.84, O103 1.85, Cu71 2.78, Cu87 2.82", "Mo121": "12 C at 2.26 to 2.32", "H133": "C127 1.09", "H141": "C135 1.09"}, "bader_charges_e": {"Cu86": 0.59, "Cu95": 0.58, "Mo121": 0.99, "H133": 0.02, "H141": 0.04, "sum over the atoms from the gas": 0.02}, "gap_eV": {"r²SCAN+rVV10": 0.86, "HSE06-D3(BJ)": 1.86}, "dipole_e_Å": 0.45}}, "vibrations": {"method": "r²SCAN+rVV10, harmonic, with imaginary wavenumbers written as negative", "moving_atoms": "C12H12Mo", "zero_point_energy_less_the_reactants_eV": 0.02, "wavenumbers_per_cm": [3172, 3170, 3167, 3164, 3162, 3156, 3154, 3146, 3140, 3110, 3088, 3062, 1532, 1529, 1480, 1477, 1455, 1454, 1452, 1451, 1416, 1400, 1345, 1344, 1158, 1156, 1152, 1149, 1135, 1131, 1026, 1018, 1015, 1014, 1013, 1008, 983, 981, 942, 940, 935, 924, 886, 881, 872, 859, 846, 842, 802, 799, 643, 635, 635, 633, 605, 602, 466, 465, 427, 425, 369, 358, 355, 347, 345, 282, 137, 135, 81, 65, 53, 50, 47, 29, 24]}, "positions_Å": "Cu62 13.50 8.96 11.85; Cu67 13.46 11.98 11.85; Cu71 7.45 11.95 11.88; O75 11.94 12.01 12.89; O78 9.00 8.95 12.91; Cu86 12.12 10.41 13.78; Cu87 8.98 13.38 13.90; Cu95 8.92 10.56 13.80; O102 12.40 9.01 14.95; O103 8.84 11.94 15.03; Mo121 10.76 10.33 18.13; C122 8.62 9.90 17.43; C123 8.64 9.93 18.84; C124 9.52 9.08 19.56; C125 10.39 8.20 18.86; C126 10.38 8.17 17.44; C127 9.49 9.02 16.73; H128 7.97 10.56 16.87; H129 7.99 10.60 19.38; H130 9.55 9.11 20.64; H131 11.08 7.57 19.41; H132 11.04 7.50 16.91; H133 9.49 9.00 15.64; C134 12.95 10.81 17.58; C135 12.13 11.74 16.90; C136 11.20 12.54 17.62; C137 11.10 12.40 19.02; C138 11.92 11.47 19.70; C139 12.84 10.67 18.98; H140 13.65 10.21 17.01; H141 12.23 11.86 15.83; H142 10.60 13.27 17.09; H143 10.38 13.00 19.58; H144 11.83 11.36 20.78; H145 13.47 9.96 19.51"}, "reactions": [{"sort": "scission of one of its C–H bonds", "equation": "Mo(C₆H₆)₂ → C₁₂H₁₁Mo* + H*, by C–H scission", "reacting_bonds": {"where_the_path's_search_began": "at a C bonded to two C, one H and one Mo, with the molecule's H brought to an OH bonded to two Cu, and its C to a Cu atom bonded to two O, across the bond between those", "bonds_to_form": ["H129–O102", "C123–Cu86"], "bonds_to_break": ["C123–H129"], "bonds_free_to_break_or_stay": ["O102–Cu86"]}, "outcome": "One saddle was found on the path. The product has a lower form, which a learned potential found and DFT relaxed, and the way to it wasn't calculated. The reaction energy is that form's.", "doubts": ["Some of these results are doubtful; see the notes after them."], "values": [{"quantity": "barrier, from the bound molecule to the highest saddle", "eV": {"r²SCAN+rVV10": 1.64, "HSE06-D3(BJ)": 2.03, "optB88-vdW": 1.65, "rev-vdW-DF2": 1.53}, "agreement": "The slab's 4 methods with dispersion span 0.50 eV, or 30% of r²SCAN+rVV10's value."}, {"quantity": "energy of the highest saddle, from the reactants apart", "eV": {"r²SCAN+rVV10": 0.67, "HSE06-D3(BJ)": 0.98, "optB88-vdW": 0.71, "rev-vdW-DF2": 0.81}, "agreement": "The slab's 4 methods with dispersion agree on the sign, and span 0.31 eV, or 46% of r²SCAN+rVV10's value."}, {"quantity": "reaction energy with all the products on the surface, from the reactants apart", "eV": {"r²SCAN+rVV10": -1.1, "HSE06-D3(BJ)": -1.07, "optB88-vdW": -0.93, "rev-vdW-DF2": -0.79}, "agreement": "The slab's 4 methods with dispersion agree on the sign, and span 0.31 eV, or 28% of r²SCAN+rVV10's value."}], "notes": ["Where two minima follow each other on the path, the saddle between them wasn't located. They can differ in conformation or in bonding."], "states": [{"state": "the path's start", "is": "a minimum", "energy_eV": 0.27, "lengths_Å": {"H129–O102": 2.52, "C123–Cu86": 2.31, "C123–H129": 1.1, "O102–Cu86": 3.44}}, {"state": "intermediate 1", "is": "a minimum", "energy_eV": 0.24, "lengths_Å": {"H129–O102": 2.5, "C123–Cu86": 2.31, "C123–H129": 1.11, "O102–Cu86": 3.46}, "bonded_neighbours_Å": {"Cu86": "O75 1.94, C123 2.31, Cu94 2.43, Cu70 2.50, Cu62 2.60, Cu95 2.77, Cu63 2.82", "O102": "H118 0.97, Cu94 1.91", "C123": "H129 1.11, C124 1.43, C122 1.43, Mo121 2.22, Cu86 2.31", "H129": "C123 1.11"}, "bader_charges_e": {"Cu86": 0.39, "O102": -1.2, "C123": -0.23, "H129": 0.07, "sum over the atoms from the gas": 0.2}, "gap_eV": {"r²SCAN+rVV10": 0.22, "HSE06-D3(BJ)": 0.69}, "dipole_e_Å": 0.25}, {"state": "the saddle", "is": "a saddle", "energy_eV": 0.67, "lengths_Å": {"H129–O102": 1.29, "C123–Cu86": 2.04, "C123–H129": 1.36, "O102–Cu86": 3.03}, "angles_deg": {"C123–H129–O102": 160, "Cu86–O102–H129": 41, "H129–C123–Cu86": 79, "O102–Cu86–C123": 58}, "imaginary_wavenumber_per_cm": 1256, "bonded_neighbours_Å": {"Cu86": "O75 1.96, C123 2.04, Cu94 2.47, Cu70 2.60, Cu62 2.77", "O102": "H118 0.97, Cu94 1.96", "C123": "H129 1.36, C122 1.44, C124 1.44, Cu86 2.04, Mo121 2.26", "H129": "C123 1.36"}, "bader_charges_e": {"Cu86": 0.46, "O102": -1.2, "C123": -0.43, "H129": 0.45, "sum over the atoms from the gas": 0.18}, "gap_eV": {"r²SCAN+rVV10": 0.4, "HSE06-D3(BJ)": 0.92}, "dipole_e_Å": 0.22}, {"state": "intermediate 2", "is": "a minimum", "energy_eV": -0.22, "lengths_Å": {"H129–O102": 0.98, "C123–Cu86": 1.91, "C123–H129": 2.75, "O102–Cu86": 3.89}, "bonded_neighbours_Å": {"Cu86": "C123 1.91, O75 1.96, Cu94 2.33, Cu70 2.59, Cu62 2.61", "O102": "H118 0.98, H129 0.98", "C123": "C122 1.43, C124 1.44, Cu86 1.91, Mo121 2.31", "H129": "O102 0.98"}, "bader_charges_e": {"Cu86": 0.41, "O102": -1.24, "C123": -0.31, "H129": 0.58, "sum over the atoms from the gas": 0.34}, "gap_eV": {"r²SCAN+rVV10": 0.69, "HSE06-D3(BJ)": 1.31}, "dipole_e_Å": 0.33, "other_bonds_since_the_reactants": "Cu86–Cu94 formed, and Cu94–O102 parted"}, {"state": "the path's end", "is": "a minimum", "energy_eV": -0.22, "lengths_Å": {"H129–O102": 0.98, "C123–Cu86": 1.91, "C123–H129": 2.75, "O102–Cu86": 3.9}, "bonded_neighbours_Å": {"Cu86": "C123 1.91, O75 1.96, Cu94 2.33, Cu70 2.59, Cu62 2.61", "O102": "H118 0.98, H129 0.98", "C123": "C122 1.43, C124 1.44, Cu86 1.91, Mo121 2.31", "H129": "O102 0.98"}, "bader_charges_e": {"Cu86": 0.41, "O102": -1.24, "C123": -0.31, "H129": 0.58, "sum over the atoms from the gas": 0.34}, "gap_eV": {"r²SCAN+rVV10": 0.69, "HSE06-D3(BJ)": 1.31}, "dipole_e_Å": 0.33, "other_bonds_since_the_reactants": "Cu86–Cu94 formed, and Cu94–O102 parted"}, {"state": "the settled product", "bonded_neighbours_Å": {"Cu86": "O75 1.89, C123 1.96, Cu94 2.43, Cu70 2.63, Cu62 2.70", "O102": "H129 0.96, H118 0.97", "C123": "C124 1.44, C122 1.45, Cu94 1.92, Cu86 1.96, Mo121 2.34", "H129": "O102 0.96"}, "bader_charges_e": {"Cu86": 0.45, "O102": -1.19, "C123": -0.38, "H129": 0.58}, "gap_eV": {"r²SCAN+rVV10": 0.76, "HSE06-D3(BJ)": 1.65}, "dipole_e_Å": 0.36}], "vibrations_at_its_top": {"method": "r²SCAN+rVV10, harmonic, with imaginary wavenumbers written as negative", "moving_atoms": "C12H13MoO", "zero_point_energy_less_the_reactants_eV": -0.16, "wavenumbers_per_cm": [3687, 3173, 3171, 3167, 3164, 3159, 3154, 3153, 3147, 3140, 3131, 3107, 1516, 1512, 1489, 1468, 1463, 1455, 1452, 1436, 1402, 1391, 1353, 1347, 1260, 1162, 1155, 1151, 1146, 1136, 1124, 1031, 1025, 1018, 1015, 1009, 1005, 980, 971, 934, 930, 921, 908, 884, 868, 855, 849, 843, 810, 790, 764, 656, 649, 638, 635, 613, 607, 586, 501, 460, 443, 436, 411, 402, 371, 368, 355, 353, 331, 285, 170, 144, 132, 101, 75, 64, 42, 35, 27, 20, -1257]}, "positions_Å": {"the saddle": "Cu62 1.37 8.97 11.96; Cu70 -1.50 8.94 11.89; O75 0.01 11.72 13.02; Cu86 -0.29 10.01 13.93; Cu94 -0.13 7.58 13.47; O102 0.18 7.40 15.40; H118 1.03 6.97 15.60; Mo121 -0.13 9.88 18.20; C122 -1.70 9.57 16.61; C123 -0.46 9.87 15.96; C124 0.20 11.09 16.34; C125 -0.38 11.96 17.30; C126 -1.59 11.61 17.96; C127 -2.26 10.41 17.60; H128 -2.19 8.62 16.38; H129 0.09 8.66 15.65; H130 1.17 11.35 15.92; H131 0.14 12.88 17.58; H132 -2.00 12.27 18.71; H133 -3.18 10.14 18.10; C134 0.07 9.53 20.45; C135 -0.38 8.33 19.85; C136 0.37 7.75 18.79; C137 1.57 8.37 18.36; C138 2.00 9.58 18.94; C139 1.25 10.17 19.99; H140 -0.52 9.99 21.24; H141 -1.29 7.86 20.19; H142 0.02 6.85 18.30; H143 2.12 7.95 17.52; H144 2.91 10.06 18.59; H145 1.57 11.10 20.44", "the settled product": "Cu62 1.48 8.96 11.94; Cu70 -1.51 8.94 11.80; O75 0.02 11.77 12.96; Cu86 -0.16 10.07 13.76; Cu94 -0.07 7.67 14.18; O102 2.05 2.35 16.52; H118 2.39 1.50 16.18; Mo121 -0.07 7.62 17.28; C122 -1.49 9.05 16.18; C123 -0.23 9.09 15.46; C124 0.93 9.40 16.26; C125 0.83 9.68 17.64; C126 -0.42 9.61 18.30; C127 -1.59 9.31 17.56; H128 -2.40 8.80 15.63; H129 2.79 2.96 16.41; H130 1.91 9.42 15.79; H131 1.72 9.90 18.21; H132 -0.48 9.79 19.37; H133 -2.55 9.25 18.06; C134 -1.07 5.78 18.25; C135 -0.53 5.35 17.02; C136 0.84 5.56 16.73; C137 1.68 6.20 17.66; C138 1.15 6.63 18.90; C139 -0.22 6.41 19.19; H140 -2.12 5.62 18.47; H141 -1.14 4.79 16.31; H142 1.25 5.24 15.78; H143 2.72 6.37 17.41; H144 1.78 7.13 19.62; H145 -0.64 6.78 20.13"}, "notes_on_the_results": {"doubts": ["The relaxation of the arriving gas ran out of steps, with a largest force of 0.04 eV/Å."]}}, {"sort": "addition of the face's O–H to its C₆H₆ ligand and its Mo", "equation": "O–H* + Mo(C₆H₆)₂ → O–Mo(C₆H₆)(C₆H₆·H)*", "reacting_bonds": {"where_the_path's_search_began": "at an OH bonded to two Cu, with that group's own hydrogen", "bonds_to_form": ["H118–C123", "Mo121–O102"], "bonds_to_break": ["O102–H118"], "bonds_free_to_break_or_stay": ["Mo121–C123"]}, "outcome": "Two saddles were found on the path.", "doubts": ["Some of these results are doubtful; see the notes after them."], "values": [{"quantity": "barrier, from the bound molecule to the highest saddle", "eV": {"r²SCAN+rVV10": 1.45, "HSE06-D3(BJ)": 1.8, "optB88-vdW": 1.54, "rev-vdW-DF2": 1.55}, "agreement": "The slab's 4 methods with dispersion span 0.35 eV, or 24% of r²SCAN+rVV10's value."}, {"quantity": "energy of the highest saddle, from the reactants apart", "eV": {"r²SCAN+rVV10": 0.48, "HSE06-D3(BJ)": 0.76, "optB88-vdW": 0.6, "rev-vdW-DF2": 0.83}, "agreement": "The slab's 4 methods with dispersion agree on the sign, and span 0.35 eV, or 73% of r²SCAN+rVV10's value."}, {"quantity": "reaction energy with all the products on the surface, from the reactants apart", "eV": {"r²SCAN+rVV10": -0.23, "HSE06-D3(BJ)": 0.09, "optB88-vdW": -0.18, "rev-vdW-DF2": 0.09}, "agreement": "The slab's 4 methods with dispersion disagree on the sign, and span 0.32 eV, or 139% of r²SCAN+rVV10's value."}], "notes": ["Where two minima follow each other on the path, the saddle between them wasn't located. They can differ in conformation or in bonding."], "states": [{"state": "saddle 2", "is": "a saddle", "energy_eV": 0.48, "lengths_Å": {"H118–C123": 1.4, "Mo121–O102": 2.14, "O102–H118": 1.23, "Mo121–C123": 3.14}, "angles_deg": {"O102–H118–C123": 150, "Mo121–C123–H118": 57, "H118–O102–Mo121": 100, "C123–Mo121–O102": 54}, "imaginary_wavenumber_per_cm": 1173, "bonded_neighbours_Å": {"O102": "H118 1.23, Cu86 1.86, Cu94 1.87, Mo121 2.14", "H118": "O102 1.23, C123 1.40", "Mo121": "O102 2.14, 9 C at 2.19 to 2.50", "C123": "H129 1.09, H118 1.40, C122 1.44, C124 1.45"}, "bader_charges_e": {"O102": -1.15, "H118": 0.39, "Mo121": 1.29, "C123": -0.14, "sum over the atoms from the gas": 0.16}, "gap_eV": {"r²SCAN+rVV10": 0.85, "HSE06-D3(BJ)": 1.79}, "dipole_e_Å": 0.14, "other_bonds_since_the_reactants": "Mo121–C122 and Mo121–C124 parted"}, {"state": "the path's end", "is": "a minimum", "energy_eV": -0.23, "lengths_Å": {"H118–C123": 1.1, "Mo121–O102": 2.12, "O102–H118": 2.42, "Mo121–C123": 2.95}, "bonded_neighbours_Å": {"O102": "Cu86 1.81, Cu94 1.82, Mo121 2.12", "H118": "C123 1.10", "Mo121": "O102 2.12, 11 C at 2.23 to 2.49", "C123": "H118 1.10, H129 1.10, C124 1.50, C122 1.50"}, "bader_charges_e": {"O102": -1.14, "H118": 0.02, "Mo121": 1.44, "C123": 0.09, "sum over the atoms from the gas": 0.59}, "gap_eV": {"r²SCAN+rVV10": 1.09, "HSE06-D3(BJ)": 2.16}, "dipole_e_Å": 0.55}], "notes_on_the_results": {"doubts": ["The relaxation of the arriving gas ran out of steps, with a largest force of 0.04 eV/Å."]}}, {"sort": "loss of its C₆H₆ to the gas", "equation": "Mo(C₆H₆)₂ → Mo(C₆H₆)* + C₆H₆", "outcome": "DFT joined no sound path from the reactants to the product. A proposed top converged to a saddle, which wasn't followed down. The product has a lower form, which a learned potential found and DFT relaxed, and the way to it wasn't calculated.", "doubts": ["Some of these results are doubtful; see the notes after them."], "values": [{"quantity": "barrier, from the bound molecule to the highest saddle", "eV": {"r²SCAN+rVV10": 1.7, "HSE06-D3(BJ)": 1.81, "optB88-vdW": 1.56, "rev-vdW-DF2": 1.61}, "agreement": "The slab's 4 methods with dispersion span 0.25 eV, or 15% of r²SCAN+rVV10's value."}, {"quantity": "energy of the highest saddle, from the reactants apart", "eV": {"r²SCAN+rVV10": 0.72, "HSE06-D3(BJ)": 0.76, "optB88-vdW": 0.62, "rev-vdW-DF2": 0.89}, "agreement": "The slab's 4 methods with dispersion agree on the sign, and span 0.27 eV, or 38% of r²SCAN+rVV10's value."}, {"quantity": "reaction energy with the by-product in the gas, from the reactants apart", "eV": {"r²SCAN+rVV10": 0.15, "HSE06-D3(BJ)": 0.61, "optB88-vdW": 0.18, "rev-vdW-DF2": 0.34}, "agreement": "The slab's 4 methods with dispersion agree on the sign, and span 0.46 eV, or 307% of r²SCAN+rVV10's value."}, {"quantity": "the same, with the product in its settled form", "eV": {"r²SCAN+rVV10": -0.07, "HSE06-D3(BJ)": 0.24, "optB88-vdW": -0.09, "rev-vdW-DF2": 0.09}, "agreement": "The slab's 4 methods with dispersion disagree on the sign, and span 0.33 eV, about a value near zero."}], "notes": ["HSE06-D3(BJ)'s values are less sure, since the program warned of the surface after the step and the settled product (unconfirmed state)."], "states": [{"state": "the saddle", "lengths_Å": {"Mo121–O102": 3.29, "Mo121–C134": 2.4, "Mo121–C135": 2.86, "Mo121–C136": 2.86, "Mo121–C137": 2.41, "Mo121–C138": 2.31, "Mo121–C139": 2.26}, "imaginary_wavenumber_per_cm": 203, "bonded_neighbours_Å": {"O102": "H118 0.97, Cu86 1.84, Cu94 1.85", "Mo121": "10 C at 2.16 to 2.41", "C134": "H140 1.08, C139 1.42, C135 1.44, Mo121 2.40", "C135": "H141 1.08, C136 1.37, C134 1.44", "C136": "H142 1.08, C135 1.37, C137 1.45", "C137": "H143 1.08, C138 1.41, C136 1.45, Mo121 2.41", "C138": "H144 1.08, C137 1.41, C139 1.42, Mo121 2.31", "C139": "H145 1.09, C138 1.42, C134 1.42, Mo121 2.26"}, "bader_charges_e": {"O102": -1.18, "Mo121": 1.12, "C134": -0.17, "C135": -0.02, "C136": -0.03, "C137": -0.14, "C138": -0.14, "C139": -0.18}, "gap_eV": {"r²SCAN+rVV10": 0.64, "HSE06-D3(BJ)": 1.45}, "dipole_e_Å": 0.24}, {"state": "the surface after the step", "is": "a minimum", "lengths_Å": {"Mo121–O104": 1.94}, "bonded_neighbours_Å": {"O104": "H120 0.97, Mo121 1.94", "Mo121": "O104 1.94, O99 2.36, C139 2.22, C137 2.23, C138 2.25, C134 2.30, C136 2.30, C135 2.42, Cu96 2.61, Cu88 3.02"}, "bader_charges_e": {"O104": -1.14, "Mo121": 1.36}, "gap_eV": {"r²SCAN+rVV10": 0.93, "HSE06-D3(BJ)": 1.82}, "band_edges_from_the_vacuum_eV": {"r²SCAN+rVV10": {"highest_filled": -3.98, "lowest_empty": -3.05}, "HSE06-D3(BJ)": {"highest_filled": -4.48, "lowest_empty": -2.66}}, "dipole_e_Å": 0.15, "other_bonds_since_the_reactants": "Cu83–Cu88, Cu83–Cu96, Cu88–Cu96, Cu88–Mo121, Cu96–Mo121 and O99–Mo121 formed, and Cu88–O104 and Cu96–O104 parted"}, {"state": "the settled product", "bonded_neighbours_Å": {"O104": "H120 0.99, Mo121 1.89, Cu96 2.20", "Mo121": "O104 1.89, C137 2.20, C139 2.21, C138 2.23, C136 2.23, C134 2.28, C135 2.33, Cu88 2.59"}, "bader_charges_e": {"O104": -1.22, "Mo121": 1.26}, "gap_eV": {"r²SCAN+rVV10": 0.9, "HSE06-D3(BJ)": 1.62}, "dipole_e_Å": 0.21}], "notes_on_the_results": {"doubts": ["Its saddle is DFT's version of a proposed path's top, and wasn't joined to the reactants and the product, so a higher one may lie on the way.", "The relaxation of the arriving gas ran out of steps, with a largest force of 0.04 eV/Å.", "The program warned of the electronic state or energy of the saddle (unconfirmed nonmagnetic state)."]}}], "rates": {"about": "Rates are by transition-state theory, from each named method's energies on r²SCAN+rVV10's structures, with a value for each temperature. The spread is the range of the methods' logarithms. rev-vdW-DF2 and optB88-vdW are close kin, so their agreement shows little. Gases are ideal, with their translation, rigid rotation, symmetry number and spin. Calculated vibrations are r²SCAN+rVV10's harmonic ones, of the whole molecule and of the surface's light atoms that it engages. A small imaginary one counts as real, and any under 50 cm⁻¹ is raised to that. Estimated vibrations come from a rule of ours, which turns a gas's rigid motions into soft vibrations and is fitted to calculated ones, so their prefactors are only typical ones. On 919 calculated states, most of them outside that fit, it misses the free energy's thermal part by 12% on average (about 13-fold in a rate at 280 °C), and by far more with bulky ligands, so it's shifted to match a like calculated state where there is one. Every site is taken to cover 0.2 nm², to match the calculated one, to ignore its neighbours and to trap each molecule that strikes it while it's empty. Desorption follows from that by detailed balance. “At once” marks a constant over kT/h, about 10¹³ s⁻¹, where this theory fails and no spread is given. A reaction's rate is how fast an unreacted site is converted for good, if that were its only reaction. A product can fall back until its by-product leaves, or until a further step uses it up, which is assumed to take a second. Only the time that a site spends unreacted is counted, so a rate can exceed that step's. The rate includes the wait for a molecule, so it can't exceed the collisions, and methods that all reach that limit may still differ on the barrier. Tunnelling, other conformers and a weakly bound molecule's free gliding are left out, so the spread isn't the whole error. These are single steps on an ideal face, and not rates of growth.", "celsius": [150, 250, 350, 450], "gas_pressure_Pa": 10, "log10_collisions_with_a_site_per_second": [4.2, 4.2, 4.1, 4.1], "the_whole_molecule": {"vibrations": "calculated", "entropy_of_adsorption_J_per_mol_K_at_250_C_and_1_bar": -165, "desorption": {"log10_prefactor_per_second_at_250_C": 16.6, "arrhenius_activation_energy_eV_at_250_C": {"r²SCAN+rVV10": 0.87, "rev-vdW-DF2": 0.61, "optB88-vdW": 0.83, "HSE06-D3(BJ)": 0.94}, "log10_rate_constant_per_second": {"r²SCAN+rVV10": [6.2, 8.2, 9.5, 10.5], "rev-vdW-DF2": [9.2, 10.7, 11.6, 12.2], "optB88-vdW": [6.6, 8.5, 9.8, 10.7], "HSE06-D3(BJ)": [5.3, 7.5, 8.9, 10.0], "spread": [3.9, 3.2, 2.7, 2.2]}}, "log10_share_of_sites_taken_if_it_did_not_react": {"r²SCAN+rVV10": [-2.0, -4.0, -5.4, -6.4], "rev-vdW-DF2": [-5.0, -6.5, -7.5, -8.1], "optB88-vdW": [-2.4, -4.4, -5.7, -6.6], "HSE06-D3(BJ)": [-1.2, -3.3, -4.8, -5.9], "spread": [3.8, 3.2, 2.7, 2.2]}}, "reactions": [{"equation": "Mo(C₆H₆)₂ → C₁₂H₁₁Mo* + H*, by C–H scission", "note": "By r²SCAN+rVV10 at 450 °C its product mostly falls back, so its rate rests on the assumed further step, and would be higher if that is quicker.", "vibrations": "calculated", "over_its_transition_state_from_the_bound_molecule": {"log10_prefactor_per_second_at_250_C": 13.1, "arrhenius_activation_energy_eV_at_250_C": {"r²SCAN+rVV10": 1.51, "rev-vdW-DF2": 1.4, "optB88-vdW": 1.51, "HSE06-D3(BJ)": 1.89}, "log10_rate_constant_per_second": {"r²SCAN+rVV10": [-4.8, -1.4, 0.9, 2.6], "rev-vdW-DF2": [-3.5, -0.4, 1.8, 3.4], "optB88-vdW": [-4.9, -1.5, 0.9, 2.6], "HSE06-D3(BJ)": [-9.4, -5.1, -2.2, -0.1], "spread": [5.9, 4.7, 4.0, 3.5]}}, "log10_reverse_rate_constant_per_second": {"r²SCAN+rVV10": [-6.5, -2.8, -0.3, 1.5], "rev-vdW-DF2": [-1.3, 1.0, 2.6], "optB88-vdW": [-5.1, -1.7, 0.6, 2.3], "HSE06-D3(BJ)": [-10.0, -5.7, -2.7, -0.6]}, "log10_rate_of_first_reaching_its_product_per_site_per_second": {"r²SCAN+rVV10": [-4.5, -3.7], "rev-vdW-DF2": [-8.6, -5.7, -4.8], "optB88-vdW": [-7.3, -5.8, -4.8, -4.0], "HSE06-D3(BJ)": [-10.6, -8.5, -7.0, -5.9]}, "log10_rate_per_site_per_second_if_it_were_the_only_reaction": {"rev-vdW-DF2": [-8.6, -6.9, -6.7, -7.4], "optB88-vdW": [-7.3, -5.8, -5.5, -6.3], "HSE06-D3(BJ)": [-10.6, -8.5, -7.0, -6.0]}}, {"equation": "O–H* + Mo(C₆H₆)₂ → O–Mo(C₆H₆)(C₆H₆·H)*", "note": "By r²SCAN+rVV10 at 150 °C its product mostly falls back, so its rate rests on the assumed further step, and would be higher if that is quicker.", "vibrations": "calculated and estimated", "over_its_transition_state_from_the_bound_molecule": {"log10_prefactor_per_second_at_250_C": 13.1, "log10_rate_constant_per_second": {"r²SCAN+rVV10": [-2.6, 0.4, 2.4, 3.9], "rev-vdW-DF2": [-3.8, -0.6, 1.6, 3.2], "optB88-vdW": [-3.7, -0.5, 1.7, 3.3], "HSE06-D3(BJ)": [-6.7, -3.0, -0.4, 1.5], "spread": [4.1, 3.4, 2.8, 2.4]}}, "log10_rate_per_site_per_second_if_it_were_the_only_reaction": {"r²SCAN+rVV10": [-10.6, -11.0, -11.1, -11.3], "rev-vdW-DF2": [-14.5, -14.0, -13.7, -13.5], "optB88-vdW": [-11.2, -11.4, -11.5, -11.6], "HSE06-D3(BJ)": [-14.5, -14.0, -13.7, -13.5], "spread": [3.9, 3.0, 2.6, 2.2]}}, {"equation": "Mo(C₆H₆)₂ → Mo(C₆H₆)* + C₆H₆", "vibrations": "calculated and estimated", "over_its_transition_state_from_the_bound_molecule": {"log10_prefactor_per_second_at_250_C": 13.6, "arrhenius_activation_energy_eV_at_250_C": {"r²SCAN+rVV10": 1.67, "rev-vdW-DF2": 1.58, "optB88-vdW": 1.54, "HSE06-D3(BJ)": 1.78}, "log10_rate_constant_per_second": {"r²SCAN+rVV10": [-6.4, -2.6, 0.0, 1.9], "rev-vdW-DF2": [-5.3, -1.7, 0.8, 2.5], "optB88-vdW": [-4.7, -1.2, 1.2, 2.9], "HSE06-D3(BJ)": [-7.6, -3.6, -0.8, 1.2], "spread": [2.9, 2.4, 2.0, 1.7]}}, "log10_chance_that_a_colliding_molecule_reacts_before_it_leaves": {"r²SCAN+rVV10": [-12.6, -10.7, -9.5, -8.5], "rev-vdW-DF2": [-14.5, -12.3, -10.8, -9.7], "optB88-vdW": [-11.3, -9.8, -8.7, -7.8], "HSE06-D3(BJ)": [-13.0, -11.1, -9.8, -8.8], "spread": [3.2, 2.5, 2.1, 1.9]}, "log10_rate_per_site_per_second_if_it_were_the_only_reaction": {"r²SCAN+rVV10": [-8.3, -6.6, -4.4], "rev-vdW-DF2": [-10.3, -8.2, -6.7, -5.6], "optB88-vdW": [-7.1, -5.6, -4.5, -3.7], "HSE06-D3(BJ)": [-8.8, -6.9, -5.7, -4.7]}}]}, "notes_on_the_results": {"doubts": ["The relaxation of the free molecule ran out of steps, with a largest force of 0.04 eV/Å."]}, "run_times": ["placing of the adsorbate's starts, by geometry alone: 6 s on 4 vCPUs (Intel Xeon).", "relaxations with a learned potential, and not DFT, 2 runs (145 atoms): 2 to 39 s each on one shared H100.", "anneals by molecular dynamics, and relaxations with a learned potential, and not DFT, 6 runs (133 to 145 atoms): 40 to 64 s each on one shared H100.", "search for poses with the learned potential PET-MAD-S 1.6.0 and D3 (145 atoms): 1,285 s on 16 vCPUs (AMD EPYC).", "r²SCAN+rVV10 relaxation, with the learned potential PET-MAD choosing the steps, 20 runs (120 to 145 atoms): 49 to 611 s each on 16 vCPUs (AMD EPYC, Intel Xeon).", "r²SCAN+rVV10 single point, with a search for lower electronic states, 38 runs (120 to 145 atoms): 110 to 1,614 s each on 16 vCPUs (AMD EPYC, Intel Xeon).", "r²SCAN+rVV10 relaxation of a molecule in the DFT code, with the learned potential PET-MAD choosing the steps, 3 runs (12 to 25 atoms): 86 to 354 s each on 8 vCPUs (AMD EPYC, Intel Xeon).", "r²SCAN+rVV10 single point of a molecule in the DFT code, with a search for lower electronic states, 2 runs (12 to 25 atoms): 38 to 70 s each on 8 vCPUs (AMD EPYC).", "search for the step's paths with the learned potential PET-MAD and D3(BJ), 3 runs (145 atoms): 3,573 to 6,110 s each on 32 vCPUs (AMD EPYC, Intel Xeon).", "first guesses at the step's saddles with the learned potential PET-MAD and D3(BJ), 3 runs (145 atoms): 424 to 574 s each on 16 vCPUs (AMD EPYC).", "searches for saddles and their ends with a learned potential, and not DFT, 9 runs (145 atoms): 27 to 819 s each on one shared H100.", "turning groups about their bonds, with no energies, 3 runs: 2 s each on 4 vCPUs (AMD EPYC).", "checks of the proposed structures with the learned potential PET-MAD and D3(BJ), 3 runs (145 atoms): 904 to 2,371 s each on 8 vCPUs (Intel Xeon).", "r²SCAN+rVV10 search for saddles and their ends in the DFT code, with the learned potential PET-MAD choosing the steps, 5 runs (145 atoms): 1,872 to 23,032 s each on 32 vCPUs (Intel Xeon).", "search for the lowest product with the learned potential PET-MAD and D3(BJ) (145 atoms): 625 s on 16 vCPUs (Intel Xeon).", "r²SCAN+rVV10 search near a path's top in the DFT code, with the learned potential PET-MAD choosing the steps, 3 runs (145 atoms): 705 to 1,164 s each on 16 vCPUs (AMD EPYC, Intel Xeon).", "rev-vdW-DF2 single point, with a search for lower electronic states, 7 runs (120 to 145 atoms): 61 to 250 s each on 16 vCPUs (AMD EPYC, Intel Xeon).", "optB88-vdW single point, with a search for lower electronic states, 7 runs (120 to 145 atoms): 51 to 305 s each on 16 vCPUs (AMD EPYC, Intel Xeon).", "HSE06-D3(BJ) single point, with a search for lower electronic states, 6 runs (133 to 145 atoms): 769 to 11,644 s each on 16 vCPUs (AMD EPYC, Intel Xeon).", "rev-vdW-DF2 single point of a molecule in the DFT code, with a search for lower electronic states, 2 runs (12 to 25 atoms): 25 to 34 s each on 8 vCPUs (AMD EPYC, Intel Xeon).", "optB88-vdW single point of a molecule in the DFT code, with a search for lower electronic states, 2 runs (12 to 25 atoms): 29 to 50 s each on 8 vCPUs (AMD EPYC).", "HSE06-D3(BJ) single point of a molecule in the DFT code, with a search for lower electronic states (25 atoms): 10 s on one H200.", "HSE06-D3(BJ) single point of a molecule in the DFT code, with a search for lower electronic states (12 atoms): 36 s on 8 vCPUs (AMD EPYC).", "HSE06-D3(BJ) single point, with a search for lower electronic states (120 atoms): 22 s on one H200.", "rev-vdW-DF2 single points on 4 structures in the DFT code, with a search for lower electronic states, 2 runs (145 atoms): 640 to 2,097 s each on 16 vCPUs (Intel Xeon).", "optB88-vdW single points on 4 structures in the DFT code, with a search for lower electronic states, 2 runs (145 atoms): 313 to 532 s each on 16 vCPUs (AMD EPYC).", "HSE06-D3(BJ) single points on 4 structures in the DFT code, with a search for lower electronic states, 2 runs (145 atoms): 3,450 to 12,367 s each on 16 vCPUs (AMD EPYC, Intel Xeon).", "rev-vdW-DF2 single points on 3 structures in the DFT code, with a search for lower electronic states (145 atoms): 1,190 s on 16 vCPUs (Intel Xeon).", "optB88-vdW single points on 3 structures in the DFT code, with a search for lower electronic states (145 atoms): 730 s on 16 vCPUs (Intel Xeon).", "HSE06-D3(BJ) single points on 3 structures in the DFT code, with a search for lower electronic states (145 atoms): 2,782 s on 16 vCPUs (AMD EPYC).", "r²SCAN+rVV10 search for saddles and their ends in the DFT code, with the learned potential PET-MAD choosing the steps, 2 runs (145 atoms): 4,226 to 9,252 s each on 16 vCPUs (AMD EPYC, Intel Xeon).", "rev-vdW-DF2 single points on 5 structures in the DFT code, with a search for lower electronic states (145 atoms): 551 s on 16 vCPUs (AMD EPYC).", "optB88-vdW single points on 5 structures in the DFT code, with a search for lower electronic states (145 atoms): 1,302 s on 16 vCPUs (Intel Xeon).", "HSE06-D3(BJ) single points on 5 structures in the DFT code, with a search for lower electronic states (145 atoms): 6,620 s on 16 vCPUs (AMD EPYC).", "r²SCAN+rVV10 force constants by finite differences in the DFT code, 17 runs (120 to 145 atoms): 180 to 2,180 s each on 16 vCPUs (AMD EPYC, Intel Xeon).", "r²SCAN+rVV10 force constants by finite differences in the DFT code (25 atoms): 1,203 s on 8 vCPUs (AMD EPYC)."]}